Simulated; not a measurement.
{"material": "amorphous Ta₅₈Pb₃₁Al₁₁ oxide", "nominal_atomic_percent": {"Al": 3.76, "O": 65.81, "Pb": 10.6, "Ta": 19.83}, "how_its_cells_were_made": "The learned potential PET-MAD-S 1.6 cooled 6 melts of about 102 atoms (starting temperature 4300 to 4500 K) at 95 to 99 K/ps, with its pressure corrected to DFT's, to 45% of their starting temperature, and then to 300 K in a few ps. VASP, in r²SCAN+rVV10 without spin, then relaxed each glass's atoms and volume at 0 K. Springs kept the hot anions from pairing. So fast a quench leaves more disorder than a real glass has, and the composition may really crystallise or unmix.", "cell": "Number 5 of 6. One cell's values scatter about the glass's.", "atoms_in_the_cell": {"Al": 3, "O": 68, "Pb": 11, "Ta": 21}, "structure": {"method": "A learned potential's quench, last relaxed in r²SCAN+rVV10 by our DFT code.", "cubic_cell_side_angstrom": 11.529, "positions_angstrom": {"Al": [[2.45, 0.7, 11.29], [5.44, 3.81, 5.76], [2.68, 2.32, 8.67]], "O": [[5.23, 7.3, 0.24], [9.33, 1.64, 8.99], [0.85, 7.44, 6.82], [2.54, 3.48, 3.28], [6.78, 2.94, 5.07], [0.24, 1.76, 3.11], [5.83, 3.09, 11.23], [9.94, 9.44, 6.63], [10.95, 1.07, 7.04], [3.76, 5.34, 10.52], [11.25, 4.56, 1.94], [1.8, 1.8, 10.08], [5.09, 10.76, 7.26], [2.16, 8.58, 4.52], [9.0, 3.93, 3.98], [8.09, 5.74, 6.14], [3.19, 6.07, 7.41], [9.06, 1.16, 4.89], [3.22, 10.69, 5.34], [2.38, 5.97, 4.67], [8.19, 11.38, 7.47], [0.18, 8.89, 9.03], [5.09, 7.49, 8.89], [6.62, 10.4, 9.71], [4.99, 9.65, 3.48], [3.48, 0.88, 8.03], [2.39, 1.48, 5.05], [1.72, 10.66, 11.24], [5.6, 0.57, 5.12], [6.12, 5.33, 9.73], [10.52, 11.08, 0.42], [7.3, 0.49, 3.02], [4.26, 2.64, 6.21], [0.12, 11.51, 9.3], [2.21, 1.76, 1.14], [3.09, 8.99, 1.88], [11.0, 2.87, 10.57], [4.11, 0.62, 10.68], [9.44, 2.13, 2.28], [4.41, 4.52, 1.6], [9.37, 7.56, 8.57], [10.65, 5.52, 7.29], [6.91, 2.98, 2.15], [2.15, 6.04, 1.8], [4.34, 9.7, 9.44], [0.19, 8.46, 0.23], [4.56, 6.89, 2.9], [6.95, 8.77, 7.3], [9.51, 7.0, 1.33], [9.24, 10.24, 9.56], [0.55, 6.2, 9.75], [9.05, 3.25, 6.81], [6.98, 8.16, 2.25], [7.57, 8.14, 10.76], [5.77, 4.8, 7.21], [3.77, 3.6, 8.67], [10.28, 6.36, 4.48], [4.85, 4.89, 4.5], [1.12, 2.76, 7.96], [6.44, 1.24, 9.0], [5.39, 9.77, 0.49], [1.36, 11.07, 3.12], [2.97, 8.87, 7.31], [7.14, 5.44, 0.77], [7.9, 0.9, 11.39], [4.66, 7.74, 5.9], [3.7, 0.38, 2.92], [11.32, 3.81, 4.96]], "Pb": [[2.16, 7.4, 11.24], [1.95, 3.77, 5.88], [1.28, 3.88, 0.09], [8.5, 3.12, 0.31], [6.35, 6.65, 4.69], [0.63, 10.24, 7.17], [11.48, 7.04, 2.6], [5.75, 1.07, 1.23], [10.34, 11.42, 2.61], [6.94, 10.47, 4.57], [7.96, 4.92, 8.27]], "Ta": [[0.0, 10.05, 10.81], [7.8, 7.19, 0.88], [4.04, 0.74, 6.02], [9.19, 1.39, 6.73], [10.72, 3.35, 3.2], [5.73, 8.69, 10.49], [7.75, 2.28, 3.64], [8.69, 9.26, 7.92], [4.84, 8.83, 7.48], [8.08, 0.31, 9.65], [11.39, 1.81, 9.08], [4.47, 5.32, 8.63], [4.93, 8.5, 1.97], [2.89, 10.08, 3.56], [11.26, 7.05, 8.38], [2.56, 7.36, 5.99], [5.4, 4.81, 11.51], [4.98, 0.04, 9.13], [9.77, 5.07, 5.63], [3.4, 5.27, 3.02], [2.2, 1.53, 3.11]]}}, "density": {"method": "The volume that VASP's r²SCAN+rVV10 gave after the learned potential's quench.", "known_error": "It was 4% from the measured density (root mean square) in 45 oxide glasses and dense films.", "g_per_cm3": 7.85}, "thermal_conductivity": {"method": "Calculated by the harmonic theory of Allen and Feldman, in r²SCAN+rVV10 without spin, by our plane-wave PAW DFT code. That relaxed the cell's atoms again at its volume, to 0.003 eV/Å, and found its force constants by perturbation theory, at 500 eV and Γ. They were interpolated to 4×4×4 wavevectors, with the long-ranged forces of the Born charges. A mode's diffusivity sums its couplings to the others by the heat flux, and we gave that sum's delta function a Gaussian's standard deviation of 0.97 meV, which is four spacings of the lower half of the modes. The modes have Bose–Einstein statistics, and the structure is frozen at every temperature. Anharmonicity, the long free paths of sound waves, any electrons' heat and a film's interfaces are left out.", "known_error": "It usually reads low, and it failed its check on films. For about 55 bulk oxide glasses at room temperature, it gave a median 0.8 of the measured value, and 0.65 to 1.1 for eight in ten. About a quarter of those were measured as diffusivities, which we multiplied by our own heat capacities. For 19 oxide and nitride films the median was 0.8 too, but that range was 0.5 to 1.6, and it predicted the changes between one laboratory's films no better than assuming none. In–Zn and In–Ga–Zn oxides read 0.45 to 0.75, and no oxide of Hf or Zr could be checked. Other temperatures are nearly unchecked, and the cold values can be much lower still, as Si₃N₄'s was at 100 K.", "at_300_k_w_per_m_k": 0.525, "along_x_y_and_z_at_300_k_w_per_m_k": [0.491, 0.534, 0.55], "by_temperature_w_per_m_k": {"100 K": 0.276, "150 K": 0.368, "200 K": 0.436, "250 K": 0.487, "300 K": 0.525, "400 K": 0.573, "500 K": 0.601, "600 K": 0.618}}, "dielectric_response": {"method": "Perturbation theory in r²SCAN+rVV10 by our DFT code, on a shifted 2×2×2 mesh, with the ions' part from the harmonic modes at Γ. One soft mode can dominate that part in a cell.", "known_error": "These weren't themselves checked against measurements. In 356 oxide cells both constants were a median 2% above those of a method in VASP, whose static constant erred by about 25% against measured oxides. That one was 1.6 to 1.8 times too high for five of nine films with much La or Zr, and only 0.4 to 0.6 of the four highest measured constants, those of Nb₂O₅, SrTa₂O₆, LaLuO₃ and a bismuth borate.", "electronic_dielectric_constant": 4.35, "static_dielectric_constant": 23.4, "mean_born_charges_e": {"Al": 3.15, "O": -2.46, "Pb": 3.3, "Ta": 5.78}}, "run_times": ["r²SCAN+rVV10 relaxation, perturbation theory with a field and Allen–Feldman sums in our DFT code (103 atoms): 719 s on 16 vCPUs (AMD EPYC)."]}